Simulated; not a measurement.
{"formula": "Sr2CeTi2O7", "space_group": "I4/mmm", "property": "magnetic ground state among collinear orders", "method": {"name": "r²SCAN+U (U = 1 eV on Ce and 1.4 eV on Ti)", "program": "dft", "known_error": "On oxides and halides of Ce and uranium we have tested it on only two measured magnets, which are too few to give its error."}, "notes": ["The moments are spins alone, and a site's is that within a sphere whose radius is about 0.4 of its atom's shortest bond.", "The electrons with a U may settle in several states, and this is the lowest that a search found in this cell. The moment on Ce is the spin alone, without the orbital moment, which opposes the spin and is usually larger."], "caution": "Some of these results are doubtful; see the notes after them.", "structure": {"cell": {"a": 3.937, "c": 20.211}, "sites": [["Sr", "4e", 0, 0, 0.1835], ["Ce", "2a", 0, 0, 0], ["Ti", "4e", 0, 0, 0.4016], ["O", "2b", 0, 0, 0.5], ["O", "4e", 0, 0, 0.3053], ["O", "8g", 0, 0.5, 0.0916]], "relaxed_in": "r²SCAN+U (U = 1 eV on Ce and 1.4 eV on Ti)", "starting_structure": "a calculated one, made by putting other elements into a structure from the Materials Project or the Crystallography Open Database and relaxing it with the learned potential PET-OMat"}, "values": {"magnetic_order": "antiferromagnetic", "kind_of_order_is_decided_in_this_method": true, "net_moment_μB_per_formula_unit": 0.0, "site_moments_μB": {"Ce": [1.0, -1.0], "Ti": [0.28, -0.28]}, "list_of_orders": [{"order": "the ground state's order (spins opposed in half of the Ti–Ti pairs at 3.94 Å, all at 3.99 Å, half at 6.73 Å and half of the Ce–Ti pairs at 3.42 Å)", "energy_meV_per_magnetic_atom": -25}, {"order": "spins opposed in half of the Ti–Ti pairs at 3.94 Å, none at 3.99 Å, half at 6.73 Å and half of the Ce–Ti pairs at 3.42 Å", "energy_meV_per_magnetic_atom": -24}, {"order": "spins opposed in none of the Ti–Ti pairs at 3.94 Å, none at 3.99 Å, all at 6.73 Å and all of the Ce–Ti pairs at 3.42 Å", "energy_meV_per_magnetic_atom": -12.8}, {"order": "Ce opposed to Ti (spins opposed in none of the Ti–Ti pairs at 3.94 Å, none at 3.99 Å, none at 6.73 Å and all of the Ce–Ti pairs at 3.42 Å)", "energy_meV_per_magnetic_atom": -11.6}, {"order": "parallel spins", "energy_meV_per_magnetic_atom": 0}, {"order": "spins opposed in all of the Ti–Ti pairs at 3.94 Å, all at 3.99 Å, half at 6.73 Å and half of the Ce–Ti pairs at 3.42 Å", "energy_meV_per_magnetic_atom": 59}]}, "ground_state": {"method": "r²SCAN+U", "program": "dft", "energy_above_hull_meV_per_atom": 27}, "notes_on_the_results": {"notes": ["By their coarse meshes of k-points, the list's energies can be several meV off.", "Spins are opposed in half of the Ce–Ce pairs at 3.94 Å and in all at 5.57 Å. The spins form alternating (101) layers, 3.9 Å apart. The pairs of Ti spins that O bridges at over 140° are Ti–O–Ti at 3.94 Å (172°), half opposed; and Ti–O–Ti at 3.98 Å (180°), all opposed.", "This is the lowest state found from 11 collinear starts. The list's distances and energies, per Ce, are from rougher runs with fewer k-points, on the structure relaxed from parallel spins. With the two compared states relaxed and with the full k-points, this state lies 28 meV per Ce below parallel spins. The list leaves out further states, from −9.5 up.", "In its magnetic order, a distortion strains the crystal by up to 0.4%, which is averaged out in the structure that is given.", "The ground state's Fermi level lies about 0.9 eV above a gap of about 0.8 eV, with 2 electrons between them for every 24 atoms.", "The crystal comes out as a metal with its U, which suits insulators: a U favours moments, and an order of charges or orbitals that would open a gap can be missed."]}}